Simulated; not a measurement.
{"formula": "Hf2MnAg", "space_group": "P4/mmm", "property": "orbital make-up of the electronic states", "method": {"name": "r²SCAN, with Löwdin's projections of the states", "program": "our DFT code", "known_error": "In our tests on 61 crystals, our DFT code and VASP agreed within 0.05 eV on a centre and 1 point on a share nine times in ten, but another choice of orbitals often changes a share by 10 to 60% of itself, and typically moves a centre by 0.1 eV, or by 0.3 for an early metal's d and 0.7 for a metal's p."}, "notes": ["Our DFT code projects the states on free atoms' orbitals, made orthogonal by Löwdin's method, and our own script averages over energy, so counts and shares are approximate.", "A shell's centre is the mean energy of the middle 80% of its filled states, over all its element's atoms, and its marks are the means around their 10% and 90% points. Its count includes its share of the bonds, so a formally empty shell has one too.", "Energies are from the Fermi level, and states are counted down to −12 eV, or −17 for Hf 5d. A shell may have gaps between its marks, so its centre is a mean and needn't be a level. Weight in a distant band can pull a mark far out, and the centre too.", "Densities of states are of both spins, and are converged to about 5%, except beside narrow peaks and in dips. Those at the Fermi level are averaged over about 0.1 eV, so beside a steep edge they take in its tail.", "The rest of the states lies in shells that aren't named, such as most elements' outer s, or in no orbital, as between the atoms. Most metals' empty p shells aren't projected on, so their neighbours' counts and shares take in part of that weight.", "These states are calculated without spin–orbit coupling, which would split Hf 5d."], "structure": {"cell": {"a": 3.149, "c": 7.113}, "sites": [["Hf", "2g", 0, 0, 0.2149], ["Mn", "1c", 0.5, 0.5, 0], ["Ag", "1d", 0.5, 0.5, 0.5]], "relaxed_in": "r²SCAN", "starting_structure": "a calculated one from the Alexandria database"}, "values": {"filled_shells": {"Hf 5d": {"electrons_per_atom": 3.1, "centre_eV": -2.29, "lower_mark_eV": -4.9, "upper_mark_eV": -0.6}, "Mn 3d": {"electrons_per_atom": 6.0, "centre_eV": -1.62, "lower_mark_eV": -2.9, "upper_mark_eV": -0.7}, "Ag 4d": {"electrons_per_atom": 9.7, "centre_eV": -5.53, "lower_mark_eV": -6.1, "upper_mark_eV": -4.4}}, "states_at_the_fermi_level_per_eV_per_atom": 0.61, "mean_states_per_eV_per_atom_in_ranges_from_the_fermi_level": {"−1.5 to 0 eV": 0.84, "−0.3 to 0 eV": 0.48, "0 to 0.3 eV": 0.75, "0 to 1.5 eV": 0.85}, "shares_at_the_fermi_level_percent": {"Hf 5d": 57, "Mn 3d": 21, "Ag 4d": 3, "the rest": 19}, "states_at_the_fermi_level_per_eV_per_atom_of_its_element": {"Hf 5d": 0.69, "Mn 3d": 0.52, "Ag 4d": 0.075}}, "ground_state": {"method": "r²SCAN", "program": "our DFT code", "energy_above_hull_meV_per_atom": 110, "magnetic_order": "none"}, "notes_on_the_results": {"notes": ["Within 1.5 eV of the Fermi level the density of states, per eV and atom and averaged over about 0.1 eV, is highest (1.56) at the lower end of that range. Within 1.5 eV of the Fermi level it is lowest (0.46) at −0.15 eV."]}, "run_times": {"this_property": ["Our DFT code, r²SCAN single point with density of states (4 atoms, 605 k-points, 3,969-point k-mesh for the density of states): 25 s on 4 vCPUs (AMD EPYC)."]}}